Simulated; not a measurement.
{"formula": "SrCuZn", "space_group": "C2/m", "property": "optical response and colour of a metal", "method": {"name": "r²SCAN", "program": "dft", "known_error": "In our tests on 21 metals, its reflectance near 633 nm missed the measured one by 4 percentage points in the median, but by 19 to 28 in copper, TiN and AuAl₂, and in an earlier test by 38 in VN."}, "notes": ["The spectrum is that of independent particles, without local fields or spin–orbit coupling. The free electrons' damping isn't calculated, but taken as 0.1 eV. The transitions between bands are smeared by 0.1 eV, and their lifetimes, which would smooth peaks and dips, are left out.", "A reflectance is a flat surface's at normal incidence, and the colour is that of its mirror reflection in daylight. They and ε are means over polarisations. The film is free-standing and has that mean ε, and the sunlight is AM1.5G. The sphere is far smaller than the wavelength, and a value for a range is a mean over photon energy.", "r²SCAN puts the filled d bands of Cu too high, so any transitions from them begin too low, in a true metal by some tenths of an eV.", "The lowest plasmon is taken as the first energy at which ε₁ rises through zero with an ε₂ under 2, or under 5 if that zero is sharp. The strongest peak of energy loss can lie far higher. Over 8 eV ε₁ often grazes zero, so the plasmon can be many eV wide, and another zero could have counted. Its energy hasn't been tested against measurement."], "caution": "The crystal's structure or ground state is in some doubt; see the notes after the results.", "values": {"unscreened_plasma_energy_of_free_electrons_eV": 4.29, "least_unscreened_plasma_energy_over_polarisations_eV": 2.82, "polarisation_of_plasmon_and_onset": "in the direction in which the crystal conducts best", "lowest_plasmon_eV": 10.41, "interband_onset_eV": null, "reflectance_percent": {"450 nm": 51, "550 nm": 66, "633 nm": 66, "650 nm": 67}, "permittivity_at_633_nm": {"ε1": -9.2, "ε2": 11}, "interband_ε2": {"0.5 eV": 88, "0.75 eV": 58, "1 eV": 32, "1.25 eV": 22, "1.5 eV": 17, "2 eV": 11, "3 eV": 6.5, "5 eV": 3.6}, "plasmonic_quality_−ε1/ε2_at_633_nm": 0.82, "colour_CIELAB": {"L*": 84, "a*": -2, "b*": 12, "C*": 12}, "sunlight_absorbed_by_an_opaque_piece_percent": 32, "daylight_through_a_10_nm_film_percent": 41, "width_of_hyperbolic_range_eV": 0.0, "absorption_of_a_small_sphere_in_water_um2_per_um3": {"400 to 700 nm": 30, "700 to 1350 nm": 4.9}, "mean_interband_ε2_from_800_to_2500_nm": 40}, "structure": {"cell": {"a": 11.105, "b": 4.155, "c": 7.213, "beta": 125.3}, "sites": [["Sr", "4i", 0.0703, 0, 0.3005], ["Cu", "4i", 0.3681, 0, 0.3152], ["Zn", "4i", 0.2775, 0, 0.9021]], "relaxed_in": "r²SCAN", "starting_structure": "a guess, made by putting other elements into a known structure and scaling its cell"}, "ground_state": {"method": "r²SCAN", "program": "dft", "energy_above_hull_meV_per_atom": 36, "magnetic_order": "none"}, "notes_on_the_results": {"notes": ["The free electrons' plasma energy is 4.29 eV (4.9 along b, 4.8 at 49° from c and 2.8 at 14° from a). The plasmon is given for light polarised in the direction in which the crystal conducts best. With the transitions between bands, the lowest plasmon lies at 10.41 eV, where that polarisation's ε₁ rises through zero and ε₂, with the free electrons' part, is 0.79.", "For light polarised in the direction in which the crystal conducts best, the ε₂ of the transitions between bands is already over 1 at 0.3 eV, the lowest energy that is looked at, so no onset is given. A clear window, in which it stays under 1 just above the plasmon, is looked for only where the plasmon lies under 5 eV.", "At 633 nm, by axis, ε is −12 + 11i along b, −12 + 8.7i nearly perpendicular to the ab plane and −2.7 + 14i at 10° from a. Depending on the polarisation, the reflectance runs from 52 to 75%, a contrast of 22 points by the unrounded values.", "The absorption of a small sphere of it in water has no strong, clear peak between 0.5 and 5 eV, but rises to 136 μm² per μm³ by 5 eV. The sphere's plasmon needs ε₁ near −3.5 and a small ε₂.", "From 0.39 eV to 0.51 eV, ε₁ is negative for one polarisation and positive for another. But to count as hyperbolic it has to be larger in size than ε₂ in both, and no such range is 0.05 eV wide. Within that stretch it comes nearest at 0.44 eV, where ε is −101 + 133i at 50° from c and 4.1 + 73i at 15° from a.", "The remaining notes are on the crystal's structure and ground state.", "The crystal's relaxation moved far from the starting structure.", "Another structure of this formula, one from Alexandria in space group P-6m2, lies 6 meV per atom below the crystal."]}, "run_times": {"this_property": ["r²SCAN single point with independent-particle optics (6 atoms, 450 k-points, 91 bands, k·p interpolation between the k-points): 1.7 min on 4 vCPUs (Intel Xeon)."]}}